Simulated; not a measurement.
{"formula": "TmCu2Ge2", "space_group": "I4/mmm", "property": "barrier to an atom's migration", "of": {"atom": "Cu", "mechanism": "interstitial", "path": "the easiest"}, "method": {"name": "r²SCAN in a supercell, on paths from nudged elastic bands in the learned potential PET-OMat", "program": "Our DFT code, with UPET 0.3.1 and ASE 3.30 for the paths", "known_error": ""}, "notes": ["The barrier is the least energy, above the lowest form of one isolated interstitial, at which the hops that were found join into an endless path. The energy to make the interstitial, its binding to other defects, and zero-point motion are left out.", "The supercell has 45 atoms and repeats every 9.9 Å, with the crystal's lattice held. The interstitial is neutral, since the crystal is a metal.", "Each energy has its own size correction, for the strain between the defect and its periodic copies, which the potential finds in a cell of 270 atoms.", "The search follows a limited number of forms and hops, and can miss a lower path.", "Fixed settings of the search for hops, unless a run says otherwise: BFGS relaxes the defect's forms to 0.015 eV/Å or for 150 steps, whichever comes first. Each hop is first relaxed halfway along, in up to 5 of the roomiest ways past the atoms in between. Only hops that may bear on a barrier, and a few more, get a band, by one of those ways. Another way gets one only if its middle lies below that band's top, so a lower way can be missed. A band starts with 5 to 9 images between its ends, and has springs of 1 eV/Å² and the improved tangent. FIRE moves it to 0.3 eV/Å or for 25 steps, and then, with its top image climbing and looser limits for the others, to 0.04 eV/Å or for 80 steps. A band that passes a resting place is split there. A top image that hasn't settled is then moved on its own, by BFGS. A hop is given up if its ends relax to other places, if over 0.12 eV/Å is left on its top image, or if an atom jumps over 2.2 Å between images. In a larger cell BFGS relaxes each form and saddle to 0.01 eV/Å or for 110 steps, with a saddle kept from moving along its unstable mode, or along its band if none is found. It counts as lost there if its fastest atom's distance to one of its 4 nearest neighbours changes by over 0.3 Å. Any band still running 120 minutes into the search is stopped, and so is any relaxation at 180 minutes.", "Fixed settings of the denser bands in PET-OMat: up to 12 hops that still have no saddle, and may decide the easiest path or the barrier that was asked for, get such bands from two starts, and keep the lower. Those have 7 to 35 images between their ends, whatever number the run has set, and springs of 5 eV/Å². FIRE moves them whole for up to 250 steps, and only then do their top images climb, by BFGS. They are given up 220 minutes into the search, and in this potential the search's other two limits on time are 180 minutes longer than usual.", "Fixed settings of DFT's correction of a hop: it takes up to 10 quasi-Newton steps, which start from the potential's force constants and move no atom over 0.2 Å. They end once the next is predicted to change the energy by under 0.02 eV, or 0.06 after the last that is allowed, and that change is added. A saddle whose first forces reach 0.15 eV/Å (rms) is also tested by a step off it, if any step is left.", "The remaining notes are on the crystal's structure and ground state.", "Tm is calculated as trivalent, with its 4f electrons held in the core, so their moment and levels are left out. Its PAW file is pslibrary's, regenerated with an added f projector that was set by agreement with VASP."], "caution": "Some of these results are doubtful; see the notes after them.", "structure": {"cell": {"a": 3.984, "c": 10.262}, "sites": [["Tm", "2a", 0, 0, 0], ["Cu", "4d", 0, 0.5, 0.25], ["Ge", "4e", 0, 0, 0.382]], "relaxed_in": "r²SCAN", "starting_structure": "a calculated one from the Materials Project"}, "values": {"barrier_eV": 0.29, "path_crosses_the_crystal": "in the ab plane", "hops_calculated_in_DFT": [{"between": "form A and form A", "atoms_move_by_Å": [2.17, 2.16], "saddle_above_the_lowest_form_eV": 0.29}], "neighbours_of_the_atom_that_moves_farthest": {"at_the_limiting_saddle": "3 Cu at 2.25 to 2.35 Å and 3 Ge at 2.26 to 2.43 Å", "nearest_other_atom_there": "Tm at 2.59 Å", "nearest_Cu_when_it_is_on_its_lattice_site": "4 at 2.82 Å"}, "size_correction_in_the_barrier_eV": -0.09, "by_the_learned_potential_alone": {"barrier_eV": 0.47, "energies_along_the_limiting_hop_without_size_correction_eV": [0.01, 0.18, 0.43, 0.56, 0.44, 0.17, 0.01], "limiting_hop_bows_by_Å": 0.1}}, "ground_state": {"method": "r²SCAN", "program": "our DFT code", "energy_above_hull_meV_per_atom": 0, "magnetic_order_without_4f_moments": "none"}, "notes_on_the_results": {"notes": ["The potential's own figures, the hops' lengths, the neighbours at the saddle and the size corrections come from structures that the learned potential PET-OMat relaxed and DFT didn't. The potential was trained on PBE.", "As the potential relaxes it, without DFT, the interstitial can rest in several forms. Form A is at (0.00, 0.00, 0.17), with 4 Cu at 2.36 Å, 5 Ge at 2.40 to 2.75 Å and 1 Tm at 2.43 Å. Form B, which is 0.25 eV higher, is at (0.00, 0.50, 0.00), with 4 Ge at 2.41 Å, 2 Tm at 2.43 Å and 2 Cu at 2.56 Å.", "For the interstitial and the saddle, DFT's energy is that of a structure which the potential relaxed and DFT didn't, since DFT's forces on it were already small.", "On the potential's interstitial and saddle, r²SCAN found forces of 0.05 eV/Å (rms), for which the change from relaxing, under 0.02 eV, was only estimated.", "Of 14 candidate hops, the potential has a finished band for 8. The search dropped 5 of the 14 beforehand, for lying over about 5 eV halfway or for sliding to another resting place. With no correction for the cell's size, it has the limiting hop's top at 0.56 eV. The lowest hops that this calculation left to the potential are one from form A to form A, in which 2 atoms move together, by 2.17 and 2.16 Å, with its top at 0.62 eV; one from form A to form B, in which 2 atoms move together, by 2.58 and 2.17 Å, at 0.69 eV; one from form B to form B, in which 2 atoms move together, by 2.58 and 2.55 Å, at 0.79 eV. Those with no finished band include one from form B to form B, of 2.81 Å along ⟨110⟩, whose roughly relaxed middle lies at 1.56 eV.", "Joining hops into one network in all three directions takes 0.54 eV, by a calculation that rests partly on structures which only the potential relaxed.", "To the potential this lattice is squeezed, with a mean pressure of 2.4 GPa, which can shift its own values.", "In the supercell the potential has 0.56 eV for the saddle that limits its own easiest path, and on the same structures, with no atom moved, a second potential, MACE-MPA-0, has 0.57 eV.", "The remaining notes are on the crystal's structure and ground state.", "Learned potentials relaxed some other structures of this formula and put them higher, and DFT didn't calculate them, so one may still be lower."]}, "run_times": {"this_property": ["The learned potential PET-OMat, relaxations and nudged elastic bands for an interstitial's hops, then single points of the smaller cell in MACE-MPA-0 (46 atoms, at least 8 paths, minima and saddles relaxed again with 271 atoms): 34 min on 16 vCPUs (AMD EPYC).", "The learned potential PET-OMat, finite-difference Hessian to precondition DFT's steps, 2 runs (46 atoms): 25 to 36 s each on 4 vCPUs (Intel Xeon).", "Our DFT code, r²SCAN single point, 2 runs (46 atoms, 72 k-points): 65 s to 2.3 min each on 16 vCPUs (Intel Xeon).", "Together these used 10 vCPU-hours."]}}